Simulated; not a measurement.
{"formula": "BaLa2O4", "space_group": "Pnma", "property": "point defect", "of": {"defect": "interstitial H"}, "method": {"name": "r²SCAN supercell at one k-point, searched from several starting structures in PBEsol, corrected for its size, and set against HSE06's band edges", "program": "VASP 6.6.1, with our DFT code for the band edges and the permittivity, and pydefect 0.10.1 for the correction", "known_error": "Hydrogen's levels were 0.07 eV from measured ones on average in eight semiconductors, though in wide gaps it came out deep where a shallow state is also seen; formation energies were 0.5 eV off for Schottky and Frenkel pairs, nearly all in halides, and a like calculation of neutral oxygen vacancies was 0.8 eV off."}, "notes": ["Charges from +1 to −1 were calculated, in a supercell of 84 atoms whose images lie 10.7 Å apart. There, at one mean-value k-point, away from Γ, VASP relaxed eleven defect structures with PBEsol, and then, with r²SCAN, the best at each charge that the defect held. A relaxation stops, often at its first step in the second functional, once it is predicted to gain under 4 meV more in the first or 8 meV in the second, and that gain is counted. One that runs out of steps may have up to 50 meV left. The size correction (after Kumagai and Oba) uses a static permittivity of 24 to 32 by axis.", "Only its likeliest places were calculated, so a lower one may have been missed. Only the nearest neighbours are listed, so longer bonds may be left out. HSE06 often makes so wide a gap too narrow, by a few tenths of an eV or, in the widest, by over 2 eV, so levels may lie further from one edge or both than is given, and one just inside the true gap may be missed. The edges' error also passes into the formation energies of charged states, and of those with a shallow or localised carrier.", "The remaining notes are on the crystal's structure and ground state.", "The gap in r²SCAN is typically 20 to 30% too narrow, by our tests."], "caution": "Some of these results are doubtful; see the notes after them.", "structure": {"cell": {"a": 10.715, "b": 3.703, "c": 12.652}, "sites": [["Ba", "4c", 0.2508, 0.25, 0.1456], ["La", "4c", 0.0733, 0.25, 0.8851], ["La", "4c", 0.0844, 0.25, 0.3886], ["O", "4c", 0.0684, 0.25, 0.5778], ["O", "4c", 0.2852, 0.25, 0.8219], ["O", "4c", 0.3726, 0.25, 0.5164], ["O", "4c", 0.4915, 0.25, 0.2837]], "relaxed_in": "r²SCAN", "starting_structure": "a calculated one from the Materials Project"}, "values": {"host_band_gap_eV": 4.55, "stable_charges": [1, -1], "further_charges_may_be_stable": true, "transition_levels": [{"charges": "+1/-1", "above_valence_band_eV": 3.21, "below_conduction_band_eV": 1.33}], "formation_energy_with_fermi_level_at_valence_band_top_eV": {"+1": -1.95, "-1": 4.48}, "formation_energy_with_fermi_level_in_mid_gap_eV": 0.32, "growth_for_these_energies": {"favours_the_defect": "most", "chemical_potentials_from_elements_at_0_K_eV": {"H": -0.71}, "in_equilibrium_with": ["H₂ gas at 1000 K and 1 bar"]}}, "ground_state": {"method": "r²SCAN", "program": "our DFT code", "energy_above_hull_meV_per_atom": 0, "magnetic_order": "none"}, "notes_on_the_results": {"notes": ["Aligned by the mean electrostatic potential, HSE06's valence-band top lies 0.72 eV below r²SCAN's, and its conduction-band bottom 0.25 eV above r²SCAN's, whose gap is 3.58 eV with the supercell's settings. Unless it is said below, a deep level stays put while those edges move, so its depth changes by that edge's shift.", "The level (+1/−1) is where those two charges cross, but the charge 0 may be stable between them, since the search for a trapped electron found only one that has at most a quarter of its orbital on any one atom, and whose depth this method can't give. The charge of −1 may not be stable at all, since the state at a charge of 0 may lie lower.", "At a charge of +1, it has 1 O at 0.98 Å. At a charge of −1, it has 1 Ba at 2.34 Å, 3 La at 2.36 to 2.54 Å and 5 O at 2.36 to 2.80 Å.", "Much of the conduction-band bottom lies on La, whose 4f levels r²SCAN misplaces, so the defect's levels are less sure than usual.", "These further numbers aren't settled. A state at a charge of 0 isn't counted, since a carrier might trap itself more deeply. If it is counted, then by r²SCAN's own states, at +1, 0 and −1, (+1/0) lies 0.08 eV inside the conduction band. At a charge of 0 the search for a trapped electron found one that is bound by 0.27 eV, but only 22% of it lies on its leading atom. The distortion that traps the electron costs 0.75 eV, so that its light would peak at 3.53 eV.", "H₂ is taken as no richer than at 1000 K and 1 bar, and all else is at 0 K. Steam and hydrogen's other gaseous compounds are counted only as solids at 0 K, so in a crystal that hydrogen reduces easily the true formation energy is higher. With the Fermi level less than 1.95 eV above the valence-band top, or less than 0.07 eV below the conduction-band bottom, its energy is below zero, so it would form until it had pushed the Fermi level back.", "The remaining notes are on the crystal's structure and ground state.", "Learned potentials relaxed some other structures of this formula and put them higher, and DFT didn't calculate them, so one may still be lower."]}, "run_times": {"this_property": ["Our DFT code, r²SCAN single point (28 atoms, 20 k-points): 31 s on 4 vCPUs (AMD EPYC).", "Our DFT code, HSE06 single point with band energies (28 atoms, 12 k-points, bands at 2 k-points): 4.3 min on 16 vCPUs (AMD EPYC).", "Our DFT code, r²SCAN single point with band energies (28 atoms, 48 k-points, bands at 4 k-points): 13 s on 16 vCPUs (AMD EPYC).", "Our DFT code, r²SCAN DFPT Γ-point phonons, permittivity and Born charges with their ground state (28 atoms, 20 k-points, further k-points of its own for the field's response): 88 s on 16 vCPUs (AMD EPYC).", "pydefect, finite-size charge corrections, 15 runs: 2 to 5 s each on 4 vCPUs (AMD EPYC), summing to 42 s.", "Its runs, timed or not, include those on the perfect crystal, and any on an element, but not those behind its hull of competing phases."]}}